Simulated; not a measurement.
{"formula": "TiTaZn2", "space_group": "P4/mmm", "property": "Bader charges", "method": {"name": "r²SCAN, with Bader's analysis of the density", "program": "our DFT code", "known_error": "In our tests on over 100 crystals, our DFT code's and VASP's mean charges of an element differed by 0.01 e in the median, and by about 0.3 e at most, in perchlorates, where our DFT code's match a calculation with all the electrons."}, "notes": ["A Bader charge is not an oxidation state: in a salt it's usually smaller, and in an alloy it also counts how the atoms share the space.", "Our own script averages the atoms' charges, and gives any maximum of the density on a bond between two like atoms of a non-metal or metalloid to those atoms.", "Electrons between the atoms, as in an electride, count as an atom's unless the density has a maximum there.", "The values leave out spin–orbit coupling.", "The remaining notes are on the crystal's structure and ground state.", "r²SCAN can give a metal moments that are too large, or that the real one lacks, and can choose the wrong order."], "caution": "The crystal's structure or ground state is in some doubt; see the notes after the results.", "values": {"mean_charges_e": {"Ti": 1.03, "Ta": 0.53, "Zn": -0.78}, "mean_basin_volumes_Å3": {"Ti": 12.1, "Ta": 16.6, "Zn": 16.7}}, "structure": {"cell": {"a": 2.821, "c": 7.81}, "sites": [["Ti", "1a", 0, 0, 0], ["Ta", "1b", 0, 0, 0.5], ["Zn", "2h", 0.5, 0.5, 0.2467]], "relaxed_in": "r²SCAN", "starting_structure": "a calculated one from the Alexandria database"}, "ground_state": {"method": "r²SCAN", "program": "our DFT code", "energy_above_hull_meV_per_atom": 69, "magnetic_order": "ferromagnetic", "kind_of_order_is_decided_in_this_method": false}, "notes_on_the_results": {"notes": ["The remaining notes are on the crystal's structure and ground state.", "The magnetic order is undecided, since the lowest states are too close to rank with confidence."]}, "run_times": {"this_property": ["Our DFT code, r²SCAN single point with Bader charges (4 atoms, 3,456 k-points, spin-polarised): 74 s on 4 vCPUs (AMD EPYC)."]}}